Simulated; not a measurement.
{"film": "Ir", "face": "Ir(111)", "precursor": "Ir(Me-amd)(CO)2", "co_reactants": ["SiH4"], "abbreviations": {"HMe-amd": "N,N'-dimethylacetamidine, C4H10N2", "Me-amd": "N,N'-dimethylacetamidinate, C4H9N2"}, "about": "A calculated cycle of thermal atomic layer deposition (ALD), in growth on one face of the film itself, so it says nothing of nucleation on another material. Its values are calculated, and use a measurement only where they say so. The precursor and the process may never have been tried, and volatility wasn't calculated. * marks an adsorbed species, (g) a gas and (s) a solid. Formulas show which atoms are joined, and no multiple bonds.", "caveat": "In rev-vdW-DF2's tests of this slab with Cl, CO and an adatom, a finer k-mesh than the energies' moved an energy of adsorption by up to 0.02 eV (1.0%), a wider cell (where the site was the same) by 0.05 eV (2.3%), and more held layers by 0.06 eV (2.9%), where the percentages are of those energies' mean size.", "series": ["Thermal ALD on Ir(111) with SiH4, in which the metal's precursor changes", "Thermal ALD on Ir(111) from Ir(Me-amd)(CO)2, in which the co-reactant changes", "Thermal ALD from Ir(Me-amd)(CO)2 and SiH4, in which the film or its face changes"], "conditions": "Ir(Me-amd)(CO)2 at 10 Pa for 2 s, then SiH4 at 100 Pa for 10 s, each followed by 5 s in vacuum.", "method": {"slab": "The slab was cut from the crystal at rev-vdW-DF2's lattice (a = 3.859 Å), and is 11.1 Å thick, with its lowest 67% of atoms held.", "dft": "Plane-wave PAW DFT in our DFT code. Each adsorbed fragment and each step was calculated alone on a slab about 11 to 14 Å wide. Learned potentials proposed poses and paths, and rev-vdW-DF2 gave the structures and the adsorbates' harmonic vibrations. r²SCAN+rVV10, optB88-vdW and RPBE are single points on those. optB88-vdW is close kin to rev-vdW-DF2, so their agreement shows little. RPBE has no dispersion, and can leave a molecule unbound on those structures, which acts as a false barrier to its landing, so its kinetics means little for bulky precursors.", "network": "The steps were listed by rule: the loss of each ligand, the scissions of small fragments, chosen transfers of H and of ligands, and the ways to volatile products. A step outside that list may be faster. A metal complex or silane that any of our cycles doses is taken only in the pose in which it lands, even where a step makes it on the face. Some have a form that is lower by 0.2 to about 2 eV, so such a step can be far too slow. A larger ligand breaks down only by the one or two routes that a rough search with the learned potential PET-MAD found easiest, and takes H in one order. That choice matters: for one Ru precursor, adding other cycles' carbon fragments cut the growth 7 to 600 times, and the precursor's own deposition thousands of times.", "rates": "Harmonic transition-state theory, on the adsorbates' own modes less a saddle's lowest, with those under 50 cm⁻¹ raised to that, and ideal gases with their full entropy. There's no tunnelling, and equivalent paths count once. Diffusion and a molecule's landing in its adsorbed state are assumed to have no barrier. An atom joins or leaves a solid, with no barrier, as a bare adatom. On a flat face a lone one usually lies well above the solid, so the last ligand may leave more easily at a real step or island. A metal atom can also do so with one of the face's O, as at a kink, and in a further run with one halogen. Either can give etching, which may or may not be real. Where DFT's layers of a compound film's own elements, or of Al or Zn, gather into islands, atoms also pass straight between those and the solids, which can speed etching as well as growth, though a step's values are a lone adatom's. Other atoms first have to leave theirs.", "simulation": "Our own mean-field rate equations, with 15 sites a nm² and nothing fitted to measurements, ran from the clean face for up to 100 cycles. Residues can go on building up for thousands, so even a growth that isn't marked as still changing may later fall, or stop. By-products never return, one with a metal, Si or B but no C or H leaves no faster than its vapour pressure in that functional allows (where it isn't also a reactant, and the calculated solids and 100 Pa of O2 can make it up; RPBE's is often many powers of ten above the others', and can give false etching), and the face keeps its structure. In a cycle, residues stay on top and block the face, and a solid that their chemical potentials favour is only noted. The precursor was also run by itself, on the steps that all its cycles on this face share, and once more with its metal's carbides, nitrides, oxides and phosphides free to grow and one atomic layer of the film within reach. Any carbon of its own can also become graphite, with no barrier, in a third such run, and in no other. In those three its own O, and its N except on a nitride, are crowded as its other fragments are. No other solid has a surface of its own, so the model can miss the growth of an oxide that ends a real window. The cycles ended sooner only where they repeated exactly, or were very slow to integrate. Any others are marked as still changing if their deposit varied by over 5% plus 0.005 atoms a nm² in the last 30, unless they swing. A swing's mean can depend on the time steps. Si or B that nothing takes up stays adsorbed, so its dose limits itself by assumption. Bare foreign adatoms that are under 1e-20 a site name no solid, unless the face also holds islands of them, or bare carbon chains.", "crowding": "A fragment's binding weakens as in DFT's layers of it, or of one with the same two or more atoms other than H, and steeply beyond the densest, which a small cell can make too sharp for a large ligand. Any other, and NH3, is raised by the layer's spreading pressure times its van der Waals footprint, and if it's volatile by at most its binding. Any attraction in DFT's layers is left out, unless single atoms gather into islands. A gas with a calculated vapour pressure counts as volatile above 1e-4 Pa, a sharp switch that can itself start or stop the growth. Only this cycle's own layers lend their curves, so another cycle on this face may crowd the same fragment differently. A molecule that may lie on top of the layer takes almost no room, so one that evaporates slowly can pile up past a layer. A metal complex's saddle is raised as its reactants are, and any other by the mean of its two sides. There are no hydrogen bonds between unlike species, so NH3 and H2O are hindered too much. In 5678 of our rev-vdW-DF2 calculations of a fragment or a saddle in a layer of another, made after this rule was chosen, the mean rise was 0.52 eV, and 0.80 eV by this rule, whose mean error was 0.50 eV (77% of the rises' mean size). 40% of those layers were of O, CO, Cl or F, and 75% on pure metals. A full layer can jam, since a step's products need their whole size in it, which can give a false lack of growth. Growth can be very sensitive to those sizes: making one residue 7% smaller cut one cycle's a hundredfold, and giving fragments that differ only in H their own sizes, in place of one, moved some onsets by over 200 K, in several functionals alike. The model also assumes that H crowds only H, that bare metal atoms crowd only each other, that a co-reactant's own O, N, halogen, Si, B, Al or Zn species crowd only each other (but for O beside a halide or oxide precursor), and that all the rest crowd each other. In DFT's layers those groups do crowd each other. The assumption stands in for a real layer's defects and for reactions on top of it, so the groups' amounts can add up to more than a real face holds. One further run has a single group. Where a layer was calculated in two cells, and its lone fragment binds more strongly in the wider one than in the narrower, that gain is left out, as is any smaller repulsion."}, "checks_against_measurements": ["This model missed our pass mark against published processes (70% of each outcome right, and temperatures within 50 K, better than guessing their median and 75% in order). So did an earlier version, whose cases guided its changes. It ran at its own doses, on flat faces, and is fitted to no case, but wasn't built blind to any. Growth counted, self-limited or not, at any temperature that the paper tried, unless one foreign solid stayed favoured. The figures are rev-vdW-DF2's. Its new cases are too few for a pass. Of 6 processes that grew the metal, it grew it in 3, but all of those are just old cases with one more dose. In 6 that grew an oxide or a nitride, it grew no metal, but nothing else either. For 7 precursors, its temperatures of decomposition were a mean 219 K from the published ones (42% of the absolute temperature; +162 K with its sign), or 120 K (23%; +40 K) if their carbon can become graphite, against 85 K for guessing their median. Many of the published ones are only upper bounds, and one is disputed. On the old cases, which are no test of the changes, it grew the metal in 19 of the 24 that did (RPBE in 4, and rev-vdW-DF2 in 2 if every adsorbate crowds every other), and wrongly in 3 of the 11 that didn't. It was off by 78 K (16%; +58 K) in 18 lowest reported temperatures of growth, against 47 K for guessing, and by 267 K (50%; +255 K) in 8 of decomposition, or 126 K (24%; +37 K) with graphite, against 86 K. Temperatures outside 50 to 650 °C count as those ends, and without graphite 9 of the 15 precursors didn't decompose below 650 °C. Most of the processes that grew the metal burn the ligands of Ru, Rh or Ir, and none confirms the model's growth from a chloride, or of a silicide or an aluminide.", "Against the tabulated enthalpies of 26 whole reactions of 12 precursors (halides, carbonyls and RuO₄), for each molecule of precursor, the mean absolute error was 1.57 eV (47% of the mean size) in rev-vdW-DF2, 1.59 (47%) in r²SCAN+rVV10, 1.94 (57%) in optB88-vdW and 1.76 (52%) in RPBE. Every one was too far uphill in every method, so the methods' spread doesn't show this error. VASP repeated three of them in all but RPBE, and was a further 0.05 to 0.36 eV uphill (2% to 13% of the error). In rev-vdW-DF2, 93 differences between them of over 0.3 eV (5.1 on average) were 15% off, and 95% had the right sign. So rev-vdW-DF2 missed our pass mark (0.5 eV and 15%). For 3 that burn two precursors' ligands, the mean absolute error was 5.53 eV (8.9% of the mean size) in rev-vdW-DF2, 4.46 (7.1%) in r²SCAN+rVV10, 5.67 (9.1%) in optB88-vdW and 4.88 (7.8%) in RPBE. So rev-vdW-DF2 missed our pass mark (the same).", "Against 15 barriers of small molecules on Ru, Rh, Ir and NiAl, derived from measurements (three are those of functionals that match molecular beams, one of them RPBE), the mean absolute error was 0.41 eV (46% of the mean size) in rev-vdW-DF2, 0.50 (55%) in r²SCAN+rVV10, 0.35 (39%) in optB88-vdW and 0.16 (18%) in RPBE. On average rev-vdW-DF2 put the 7 from the gas 0.56 eV (77%) too low, the 5 splittings on the surface 0.29 eV (31%) too low and the 3 recombinations 0.28 eV (22%) too high. In rev-vdW-DF2, 29 differences between them of over 0.2 eV (0.87 on average) were 58% off, and 86% had the right sign. So rev-vdW-DF2 missed our pass mark (0.2 eV and 25%, with differences under 50% off and 85% right in sign). RPBE met it. Trends between faces are barely tested. No measured case had a halogen, a precursor or a large ligand, or was on Mo or a silicide.", "Against 9 binding energies of H, O and small molecules on Ru, Rh and Ir, derived from measurements, the mean absolute error was 0.33 eV (29% of the mean size) in rev-vdW-DF2, 0.49 (43%) in r²SCAN+rVV10, 0.33 (29%) in optB88-vdW and 0.29 (25%) in RPBE. In rev-vdW-DF2, all of them were too strong. RPBE's error is mostly that of NH₃ and two alkanes, which it binds too weakly or not at all. In rev-vdW-DF2, 7 differences between them of over 0.2 eV (0.61 on average) were 25% off, and 100% had the right sign. So rev-vdW-DF2 missed our pass mark (0.2 eV and 25%, with differences under 50% off and 85% right in sign). Trends between faces are barely tested. No measured case had a halogen, a precursor or a large ligand, or was on Mo or a compound."], "this_network": {"fragments": 99, "steps": {"with a saddle": 142, "with no saddle on their lowest proposed path": 5, "with an estimated top": 7, "dropped, since a fragment of theirs falls apart by itself": 2}, "layers": 19}, "how_steps_are_given": "Each functional's list is the reaction energy and the barrier (electronic, in eV), and log10 of the rate constant per second at 200, 300 and 400 °C. All are for the bare face, and count from reactants that lie apart, so crowding changes them. A rate is the constant times each reactant's coverage, and a landing's is for one site at its dose's pressure. The bonds and the prefactor are rev-vdW-DF2's, and the prefactor goes with the electronic barrier at 300 °C. The lists of fastest steps rank only scissions, chosen transfers and desorption, and not additions or most other reverse steps, which may be faster.", "cycle": {"simulation": "rev-vdW-DF2's at 175 °C", "outcome": "unlimited growth, with solid Si favoured", "its last cycle's balance for each Ir atom, to two figures, without traces but with side reactions, which an endless supply of gas can make huge": "Ir(Me-amd)(CO)2(g) → Ir(s) + 0.92 CH3NC(CH3)NCH2(g) + 0.13 CH3CN(g) + 0.069 HCN(g) + 2 CO(g) + 0.63 H2(g)", "doubt": "For its gases to leave at 175 °C, the model's crowding has to weaken their binding: CH3NC(CH3)NCH2's by at least 1.4 eV. On a real face they may stay, or react in another way.", "route": "One closed route along that cycle's net flows, for one unit of Ir. Others run beside it, so its net reaction needn't be the balance. On balance this route takes up no SiH4.", "net": {"reaction": "Ir(Me-amd)(CO)2(g) → Ir(s) + CH3NC(CH3)NCH2(g) + 2 CO(g) + 1/2 H2(g)", "electronic energy, and free energy at 200, 300 and 400 °C with each gas at 1 bar, in eV": {"rev-vdW-DF2": [2.55, 0.64, 0.3, -0.04], "r²SCAN+rVV10": [2.72, 0.8, 0.46, 0.12], "optB88-vdW": [2.55, 0.63, 0.29, -0.05], "RPBE": [2.53, 0.61, 0.27, -0.07]}, "agreement": "The functionals agree on the sign at 300 °C, where they differ by up to 0.19 eV, or 58% of its mean size.", "by_other_methods": {"about": "Enthalpy at 298 K, partly from measurement. The gases and the solid's free atoms are in each method, in Gaussians, with rev-vdW-DF2's vibrations. The atoms condense by their elements' measured enthalpies of sublimation (CRC Handbook, 2000), and a compound forms from its elements in rev-vdW-DF2. It has no spin–orbit coupling, whose lowering of a heavy atom would put deposition further downhill. No rate or simulation uses it. Against the tabulated enthalpies of 12 reductions of gaseous halides and oxides by H₂, the mean absolute error was 0.46 eV (20% of the mean size) in ωB97M-V, 0.55 (23%) in ωB97M(2) and 0.35 (15%) in CCSD(T). So ωB97M-V missed our pass mark (0.5 eV and 15%). On the 26 reactions by which the slabs' methods were checked, the mean absolute error was 0.72 eV (21% of the mean size) in ωB97M-V, 0.85 (25%) in ωB97M(2) and 0.32 (9.4%) in CCSD(T). On the 3 that burn ligands, the mean absolute error was 1.68 eV (2.7% of the mean size) in ωB97M-V, 1.68 (2.7%) in ωB97M(2) and 0.32 (2.1%) in CCSD(T) (on the 1 that gave a value). No scored case had Rh or Ir.", "enthalpy_at_25_°C_eV": {"CCSD(T)": 2.01, "ωB97M-V": 1.7, "ωB97M(2)": 2.52}}}, "doses": [{"dose": "Ir(Me-amd)(CO)2", "sum": "Ir(Me-amd)(CO)2(g) → Ir(s) + CH3NC(CH3)NCH2(g) + 2 CO(g) + 1/2 H2(g)", "steps": [{"step": "Ir(Me-amd)(CO)2(g) → Ir(Me-amd)(CO)2*", "rev-vdW-DF2": [-3.39, 0.0, 3.6, 3.6, 3.6], "r²SCAN+rVV10": [-3.96, 0.0, 3.6, 3.6, 3.6], "optB88-vdW": [-3.36, 0.0, 3.6, 3.6, 3.6], "RPBE": [-1.46, 0.0, 3.6, 3.6, 3.6]}, {"step": "Ir(Me-amd)(CO)2* → Ir(CH3NC(CH3)NCH2)(CO)2* + H*", "rev-vdW-DF2": [-0.35, 0.47, 6.1, 6.7, 7.1], "r²SCAN+rVV10": [-0.49, 0.4, 6.9, 7.3, 7.6], "optB88-vdW": [-0.21, 0.52, 5.6, 6.3, 6.8], "RPBE": [0.4, 1.27, -2.5, -0.4, 1.1], "bonds_at_the_saddle": "C–H 1.64 Å", "log10_prefactor": 10.8}, {"step": "Ir(CH3NC(CH3)NCH2)(CO)2* → Ir(CO)2* + CH3NC(CH3)NCH2*", "rev-vdW-DF2": [-0.12, 0.28, 9.3, 9.9, 10.2], "r²SCAN+rVV10": [-0.11, 0.29, 9.2, 9.7, 10.1], "optB88-vdW": [-0.2, 0.27, 9.4, 10.0, 10.3], "RPBE": [-0.58, 0.25, 9.6, 10.1, 10.5], "bonds_at_the_saddle": "Ir–C 2.21 Å", "log10_prefactor": 12.3}, {"step": "CH3NC(CH3)NCH2* → CH3NC(CH3)NCH2(g)", "rev-vdW-DF2": [3.32, 3.32, -14.9, -9.0, -4.8], "r²SCAN+rVV10": [3.77, 3.77, -19.8, -13.0, -8.2], "optB88-vdW": [3.23, 3.23, -13.9, -8.1, -4.1], "RPBE": [1.62, 1.62, 3.2, 6.0, 8.0], "log10_prefactor": 20.2}, {"step": "Ir(CO)2* → Ir(CO)* + CO*", "rev-vdW-DF2": [-0.04, 0.29, 9.3, 9.8, 10.2], "r²SCAN+rVV10": [-0.11, 0.22, 10.0, 10.4, 10.7], "optB88-vdW": [-0.03, 0.3, 9.2, 9.7, 10.1], "RPBE": [0.04, 0.43, 7.8, 8.6, 9.2], "bonds_at_the_saddle": "Ir–C 2.98 Å", "log10_prefactor": 12.4}, {"step": "Ir(CO)* → Ir* + CO*", "rev-vdW-DF2": [0.11, 0.48, 7.4, 8.2, 8.8], "r²SCAN+rVV10": [0.08, 0.45, 7.6, 8.4, 9.0], "optB88-vdW": [0.12, 0.52, 6.9, 7.9, 8.5], "RPBE": [0.26, 0.73, 4.7, 6.0, 7.0], "bonds_at_the_saddle": "Ir–C 2.27 Å", "log10_prefactor": 12.4}, {"step": "CO* → CO(g)", "times": "2", "rev-vdW-DF2": [2.18, 2.18, -6.5, -2.7, 0.0], "r²SCAN+rVV10": [2.43, 2.43, -9.2, -4.8, -1.8], "optB88-vdW": [2.13, 2.13, -6.0, -2.3, 0.4], "RPBE": [1.8, 1.8, -2.5, 0.7, 2.9], "log10_prefactor": 16.5}, {"step": "2 H* → H2*", "times": "1/2", "rev-vdW-DF2": [0.96, 1.01, 4.0, 6.0, 7.3], "r²SCAN+rVV10": [1.18, 1.19, 2.2, 4.4, 6.0], "optB88-vdW": [0.88, 0.95, 4.7, 6.5, 7.8], "RPBE": [0.77, 0.93, 4.9, 6.7, 7.9], "bonds_at_the_saddle": "H–H 0.76 Å", "log10_prefactor": 14.9}, {"step": "H2* → H2(g)", "times": "1/2", "rev-vdW-DF2": [0.05, 0.05, 11.1, 11.0, 11.0], "r²SCAN+rVV10": [0.06, 0.06, 11.0, 10.9, 10.9], "optB88-vdW": [0.06, 0.06, 11.0, 10.9, 10.9], "RPBE": [-0.02, 0.0, 11.8, 11.6, 11.5], "log10_prefactor": 11.4}, {"step": "Ir* → Ir(s)", "reaction_energy_eV": {"rev-vdW-DF2": -1.83, "r²SCAN+rVV10": -1.93, "optB88-vdW": -1.73, "RPBE": -1.72}}]}]}, "competing_reactions": {"fastest_steps_of_each_reactant_and_ligand": {"Ir(Me-amd)(CO)2*": [{"step": "Ir(Me-amd)(CO)2* → Ir(Me-amd)(CO)* + CO*", "rev-vdW-DF2": [-0.36, 0.07, 8.9, 9.0, 9.0], "r²SCAN+rVV10": [-0.52, 0.0, 10.0, 9.9, 9.8], "optB88-vdW": [-0.37, 0.14, 8.1, 8.3, 8.4], "RPBE": [0.11, 0.82, 0.9, 2.3, 3.4], "bonds_at_the_saddle": "Ir–C 2.39 Å", "log10_prefactor": 9.5}, {"step": "Ir(Me-amd)(CO)2* → Ir(CO)2* + Me-amd*", "note": "Its top is the highest of several saddles.", "rev-vdW-DF2": [-0.12, 0.31, 7.0, 7.6, 8.0], "r²SCAN+rVV10": [-0.17, 0.24, 7.7, 8.2, 8.5], "optB88-vdW": [-0.16, 0.33, 6.8, 7.4, 7.9], "RPBE": [-0.07, 0.81, 1.7, 3.2, 4.3], "bonds_at_the_saddle": "Ir–N 2.21 Å", "log10_prefactor": 10.3}, {"step": "Ir(Me-amd)(CO)2* → Ir(CH3NC(CH3)NCH2)(CO)2* + H*", "values": "as above"}, {"step": "Ir(Me-amd)(CO)2* → Ir(Me-amd)(CO)2(g)", "rev-vdW-DF2": [3.39, 3.39, -16.7, -10.5, -6.2], "r²SCAN+rVV10": [3.96, 3.96, -22.7, -15.5, -10.4], "optB88-vdW": [3.36, 3.36, -16.3, -10.2, -6.0], "RPBE": [1.46, 1.46, 3.9, 6.5, 8.3], "log10_prefactor": 19.3}], "Me-amd*": [{"step": "Me-amd* → CH3NC(CH3)NCH2* + H*", "rev-vdW-DF2": [-0.35, 0.68, 7.0, 8.0, 8.8], "r²SCAN+rVV10": [-0.44, 0.63, 7.5, 8.5, 9.2], "optB88-vdW": [-0.25, 0.82, 5.5, 6.8, 7.7], "RPBE": [-0.11, 0.92, 4.4, 5.9, 7.0], "bonds_at_the_saddle": "C–H 1.41 Å", "log10_prefactor": 14.0}], "CO*": [{"step": "CO* → CO(g)", "values": "as above"}, {"step": "CO* → C* + O*", "rev-vdW-DF2": [1.25, 3.12, -20.5, -14.8, -10.8], "r²SCAN+rVV10": [1.18, 3.24, -21.8, -15.9, -11.8], "optB88-vdW": [1.36, 3.23, -21.7, -15.8, -11.7], "RPBE": [1.66, 3.49, -24.5, -18.1, -13.6], "bonds_at_the_saddle": "C–O 1.82 Å", "log10_prefactor": 12.6}]}, "the_precursor_alone": {"about": "One dose and purge of the precursor on the clean face at 400 °C, in rev-vdW-DF2's simulation.", "gases_given_off_less_taken_up_per_nm2": {"CO(g)": 350, "Ir(Me-amd)(CO)2(g)": -180, "H2(g)": 150, "CH3NC(CH3)NCH2(g)": 140, "HCN(g)": 39, "CH3CN(g)": 38, "C2H2(g)": 16}, "left_on_each_nm2": {"C*": 3.0, "CH*": 1.3, "C2*": 1.0, "CHC*": 0.31}, "one_of_its_routes": "Ir(Me-amd)(CO)2(g) → Ir(s) + CH3NC(CH3)NCH2(g) + 2 CO(g) + 1/2 H2(g)", "steps": [{"step": "Ir(Me-amd)(CO)2(g) → Ir(Me-amd)(CO)2*", "values": "as above"}, {"step": "Ir(Me-amd)(CO)2* → Ir(Me-amd)(CO)* + CO*", "values": "as above"}, {"step": "Ir(Me-amd)(CO)* → Ir(Me-amd)* + CO*", "rev-vdW-DF2": [0.04, 0.57, 8.9, 9.9, 10.7], "r²SCAN+rVV10": [0.1, 0.67, 7.8, 9.1, 10.0], "optB88-vdW": [0.02, 0.54, 9.3, 10.3, 11.0], "RPBE": [-0.7, 0.0, 13.0, 13.1, 13.1], "bonds_at_the_saddle": "Ir–C 2.47 Å", "log10_prefactor": 15.0}, {"step": "Ir(Me-amd)* → Ir* + Me-amd*", "rev-vdW-DF2": [0.26, 0.58, 4.8, 5.9, 6.6], "r²SCAN+rVV10": [0.22, 0.55, 5.0, 6.0, 6.8], "optB88-vdW": [0.27, 0.55, 5.0, 6.0, 6.8], "RPBE": [0.82, 1.25, -2.4, -0.1, 1.6], "bonds_at_the_saddle": "Ir–N 2.60 Å", "log10_prefactor": 10.9}, {"step": "Me-amd* → CH3NC(CH3)NCH2* + H*", "values": "as above"}, {"step": "CH3NC(CH3)NCH2* → CH3NC(CH3)NCH2(g)", "values": "as above"}, {"step": "CO* → CO(g)", "times": "2", "values": "as above"}, {"step": "2 H* → H2*", "times": "1/2", "values": "as above"}, {"step": "H2* → H2(g)", "times": "1/2", "values": "as above"}, {"step": "Ir* → Ir(s)", "values": "as above"}]}, "by_thermodynamics": {"about": "Each reactant's most favourable overall reaction by itself or with the film, whatever its rate, among the calculated solids and this network's gases, by rev-vdW-DF2's free energy at 300 °C.", "Ir(Me-amd)(CO)2": {"reaction": "Ir(Me-amd)(CO)2(g) → Ir(s) + 11/4 C(s) + CO2(g) + N2(g) + 9/4 CH4(g)", "electronic energy, and free energy at 200, 300 and 400 °C with each gas at 1 bar, in eV": {"rev-vdW-DF2": [-2.71, -4.66, -5.02, -5.37], "r²SCAN+rVV10": [-2.84, -4.79, -5.15, -5.5], "optB88-vdW": [-2.67, -4.62, -4.98, -5.33], "RPBE": [-2.54, -4.49, -4.85, -5.2]}, "agreement": "The functionals agree on the sign at 300 °C, where they differ by up to 0.30 eV, or 6% of its mean size."}, "SiH4": {"reaction": "3 Ir(s) + SiH4(g) → Ir3Si(s) + 2 H2(g)", "electronic energy, and free energy at 200, 300 and 400 °C with each gas at 1 bar, in eV": {"rev-vdW-DF2": [-1.64, -2.15, -2.25, -2.35], "r²SCAN+rVV10": [-1.76, -2.28, -2.37, -2.47], "optB88-vdW": [-1.45, -1.97, -2.06, -2.16], "RPBE": [-1.46, -1.98, -2.08, -2.18]}, "agreement": "The functionals agree on the sign at 300 °C, where they differ by up to 0.31 eV, or 14% of its mean size."}}, "decomposition_in_the_gas": {"method": "Single points in Gaussian bases in our DFT code, on PBE0-D3(BJ) structures, for the single steps that a search with the learned potential OrbMol-v2 found likeliest. Saddles have transition-state theory's rates, and bonds that break without one a ceiling, from rejoining at every collision. The rates are for 10 Pa of the vapour in 100 Pa of N2, and are forward ones alone, so less is lost where the products rejoin. Surfaces, chains and routes of several steps aren't counted, and can be far faster. Against 5 measured rates of silanes' and aluminium alkyls' eliminations at high pressure, the rates were off by a mean factor of 18.1 in ωB97M-V, 19.8 in PBE0-D3(BJ) and 86.0 in r²SCAN-D4. As free-energy barriers, in ωB97M-V, 8 differences between them of over 0.2 eV (0.68 on average) were 29% off, and 100% had the right sign. So ωB97M-V missed our pass mark (tenfold, with differences under 50% off and 85% right in sign). No transition metal's rate was checked, nor the slowing at low pressure. These rates aren't in the simulation.", "Ir(Me-amd)(CO)2": {"fastest_at_400_°C": "Ir(Me-amd)(CO)2 → Ir(Me-amd)(CO) + CO", "log10 of a ceiling on the calculated channels' forward rate per second at 200, 300 and 400 °C": {"ωB97M-V": [-10.6, -5.5, -1.9], "PBE0-D3(BJ)": [-13.8, -8.2, -4.2], "r²SCAN-D4": [-14.9, -9.1, -5.0], "ωB97M(2)": [-12.5, -7.1, -3.3], "CCSD(T)": [-11.4, -6.2, -2.5]}}, "SiH4": {"fastest_at_400_°C": "SiH4 → SiH2 + H2", "doubts": ["This molecule is one of the check's. At 837 °C and high pressure, ωB97M-V's rate for single molecules is 7.4 times too slow."], "log10 of the calculated channels' forward rate per second at 200, 300 and 400 °C": {"ωB97M-V": [-13.9, -9.4, -6.3], "PBE0-D3(BJ)": [-14.8, -10.2, -6.9], "r²SCAN-D4": [-15.2, -10.5, -7.2], "ωB97M(2)": [-14.9, -10.2, -7.0], "CCSD(T)": [-14.4, -9.8, -6.7]}}}}, "simulated_growth": {"about": "Simulated every 25 °C. Growth is the metal's atoms a nm² in the last cycle, and counts from 0.15. It's unlimited, as in chemical vapour deposition, if it's over 30 or if a dose of the precursor by itself still deposits over a quarter as much after 200 to 1,900 s of it, on the shared steps, which lack any traps or routes that this cycle's add. That deposit may then still be changing, by tenfold or more. What one reactant deposits otherwise is named at about that share, and etching is a net loss of the metal. Such rates assume an endless supply of gas. Self-limited growth needn't be saturated, since the cycle may clear the residues that stop a reactant by itself. A window is where growth is self-limited, the metal's share of the deposit is within 9 at.% of the film's, the precursor doesn't go on depositing with its residues, and no foreign solid is named. One is named only if it's favoured at the end of every dose (in unlimited growth, of the precursor's), among the elements and the incomplete set of compounds, nearly all binary, that were calculated. The face also has to hold over one atom a nm² of each of its foreign elements, even if only in whole ligands, so a solid may be favoured within a window too. Of several, the one that gains most for each of its atoms is named, though another may be more stable. All four functionals put every checked deposition from a halide, a carbonyl or RuO4 too far uphill, by about half of its enthalpy's mean size, so a lack of growth, or etching, may be false even where they agree.", "doubt": "The precursor's carbon has no sink in the model's main runs, so any that stays shuts the face, and limits the growth by assumption. A lack of deposition by the precursor alone, or a window's upper end, is therefore no sign that it's stable. In the other limit, if its carbon can also become graphite with no barrier, which may be too easy, the precursor alone first goes on depositing at 175 °C in rev-vdW-DF2. Only bare C atoms and chains become graphite, so any other fragments can jam the face, and delay that by over 100 K. Growth counts as self-limited at 650 °C in RPBE, though it's unlimited at a lower temperature. Only thresholds tell the two apart, so it may still rise in step with the dose.", "rev-vdW-DF2": {"outcomes": {"50 to 150 °C": "no growth of Ir, with solid Si favoured", "175 °C": "unlimited growth, with solid Si favoured", "200 to 225 °C": "no growth of Ir, with solid Si favoured", "250 to 650 °C": "unlimited growth, with solid Si favoured"}, "°C": [100, 150, 200, 250, 300, 350, 400], "Ir in a cycle": [0.019, 0.07, 0.094, 0.24, 3.4, 30, 170], "Ir from the precursor alone, with no sink for its carbon": [0.025, 0.022, 0.056, 0.21, 2.4, 26, 170], "Ir from the precursor alone, if its residues can form solids, and its carbon graphite, with no barrier": [0.025, 0.026, 0.55, 5.0, 35, 300, 1600], "still_changing_in_the_last_cycle": "175 to 200 °C", "earlier_cycles_that_did_grow_where_the_last_doesn't,_if_ten_or_more": {"200 °C": 72, "225 °C": 25}, "C left in broken ligands by its first dose": [7.5, 12, 14, 8.9, 11, 11, 7.0], "at_150_°C_where_the_cycles_give_no_growth": {"left_on_each_nm2": {"Si*": 17, "CHNC(CH3)NC*": 3.3, "CHCNCH*": 0.21}, "most_limiting_step": "Ir(Me-amd)(CO)2* → Ir(CH3NC(CH3)NCH2)(CO)2* + H*, in the dose and purge of Ir(Me-amd)(CO)2. Its barrier on the bare face is 0.47 eV. Made ten times faster both ways, it raises the growth a few cycles later from 0.07 to 0.26, the most of 8 tried that pile up no residue. Over the last 20 of 200 more cycles the mean growth is 0.22 with that haste, and 0.069 without."}}, "r²SCAN+rVV10": {"outcomes": {"50 to 250 °C": "no growth of Ir, with solid Si favoured", "275 to 475 °C": "unlimited growth, with solid Si favoured", "500 to 650 °C": "unlimited growth, with solid SiC favoured"}, "°C": [100, 150, 200, 250, 300, 350, 400], "Ir in a cycle": [0.0069, 0.016, 0.13, 0.12, 0.75, 5.5, 28], "Ir from the precursor alone, with no sink for its carbon": [0.0091, 0.0076, 0.072, 0.11, 0.45, 3.7, 28], "Ir from the precursor alone, if its residues can form solids, and its carbon graphite, with no barrier": [0.0091, 0.008, 0.12, 1.4, 6.5, 52, 450], "still_changing_in_the_last_cycle": "225 °C", "earlier_cycles_that_did_grow_where_the_last_doesn't,_if_ten_or_more": {"200 °C": 40, "225 °C": 51, "250 °C": 16}, "C left in broken ligands by its first dose": [8.1, 9.5, 15, 13, 7.8, 12, 8.5], "at_250_°C_where_the_cycles_give_no_growth": {"left_on_each_nm2": {"Si*": 17, "CHCNCH*": 4.2, "CH*": 0.29}, "most_limiting_step": "Ir(Me-amd)(CO)2* → Ir(CH3NC(CH3)NCH2)(CO)2* + H*, in the dose and purge of Ir(Me-amd)(CO)2. Its barrier on the bare face is 0.40 eV. Made ten times faster both ways, it raises the growth a few cycles later from 0.12 to 0.44, the most of 17 tried that pile up no residue. Over the last 20 of 200 more cycles the mean growth is 0.44 with that haste, and 0.12 without."}}, "optB88-vdW": {"outcomes": {"50 to 150 °C": "no growth of Ir, with solid Si favoured", "175 to 650 °C": "unlimited growth, with solid Si favoured"}, "°C": [100, 150, 200, 250, 300, 350, 400], "Ir in a cycle": [0.052, 0.12, 0.51, 1.6, 21, 130, 400], "Ir from the precursor alone, with no sink for its carbon": [0.03, 0.064, 0.26, 1.4, 19, 120, 400], "Ir from the precursor alone, if its residues can form solids, and its carbon graphite, with no barrier": [0.03, 0.079, 0.9, 8.7, 76, 370, 1100], "still_changing_in_the_last_cycle": "100 to 125 and 200 °C", "earlier_cycles_that_did_grow_where_the_last_doesn't,_if_ten_or_more": {"100 °C": 25, "125 °C": 20, "150 °C": 17}, "C left in broken ligands by its first dose": [7.2, 12, 13, 9.6, 10, 10, 5.7], "at_150_°C_where_the_cycles_give_no_growth": {"left_on_each_nm2": {"Si*": 17, "CHNC(CH3)NC*": 3.2, "CHCNCH*": 0.17, "CNH*": 0.16}, "most_limiting_step": "Ir(Me-amd)(CO)2* → Ir(CH3NC(CH3)NCH2)(CO)2* + H*, in the dose and purge of Ir(Me-amd)(CO)2. Its barrier on the bare face is 0.52 eV. Made ten times faster both ways, it raises the growth a few cycles later from 0.12 to 0.49, the most of 8 tried that pile up no residue. Over the last 20 of 200 more cycles the mean growth is 0.37 with that haste, and 0.12 without."}}, "RPBE": {"outcomes": {"50 to 150 °C": "no growth of Ir, with solid Ir3Si5 favoured", "175 °C": "no growth of Ir, with solid Si favoured", "200 to 275 °C": "unlimited growth, with solid Si favoured", "300 to 325 °C": "no growth of Ir, with solid Si favoured", "350 to 500 °C": "unlimited growth, with solid Si favoured", "525 to 625 °C": "no growth of Ir, with solid Si favoured", "650 °C": "self-limited growth, with solid Si favoured"}, "°C": [100, 150, 200, 250, 300, 350, 400], "Ir in a cycle": [0.0081, 0.035, 0.22, 0.22, 0.14, 0.15, 0.16], "Ir from the precursor alone, with no sink for its carbon": [0, 0.019, 0.15, 0.12, 0.051, 0.049, 0.048], "Ir from the precursor alone, if its residues can form solids, and its carbon graphite, with no barrier": [0, 0.019, 0.22, 0.42, 1.0, 0.14, 0.14], "still_changing_in_the_last_cycle": "200 and 250 to 650 °C", "earlier_cycles_that_did_grow_where_the_last_doesn't,_if_ten_or_more": {"300 °C": 85, "325 °C": 95}, "C left in broken ligands by its first dose": [0.17, 0.79, 1.4, 1.4, 1.7, 1.2, 0.97], "at_175_°C_where_the_cycles_give_no_growth": {"left_on_each_nm2": {"Si*": 17, "CO*": 2.8, "CNH*": 0.39, "CH*": 0.37}, "most_limiting_step": "None was confirmed. Making CO* → CO(g) ten times faster both ways raises the growth a few cycles later from 0.15 to 0.44, the most of 9 tried that pile up no residue, but that gain fades. Over the last 20 of 200 more cycles the mean growth is 0.16 with that haste, and 0.14 without. No other step was followed so long."}}, "rev-vdW-DF2, if every adsorbate crowds every other": {"50 to 125 °C": "no growth of Ir, with solid IrSi favoured", "150 to 225 °C": "no growth of Ir, with solid C favoured", "250 to 650 °C": "no growth of Ir, with solid IrSi favoured"}}, "one_simulated_cycle": {"about": "Cycle 100 of rev-vdW-DF2's simulation at 175 °C, on each nm². Only the largest amounts are given.", "doses": [{"dose": "Ir(Me-amd)(CO)2", "gases_given_off_less_taken_up": {"CO(g)": 0.4, "Ir(Me-amd)(CO)2(g)": -0.2, "CH3NC(CH3)NCH2(g)": 0.18, "H2(g)": 0.12, "CH3CN(g)": 0.0082, "HCN(g)": 0.0054}, "left_after_its_purge": {"Si*": 17, "CHNC(CH3)NC*": 2.0, "CHCNCH*": 1.7, "CNH*": 0.068}}, {"dose": "SiH4", "gases_given_off_less_taken_up": {"CH3CN(g)": 0.018, "HCN(g)": 0.0085, "H2(g)": 0.0058}, "left_after_its_purge": {"Si*": 17, "CHNC(CH3)NC*": 2.0, "CHCNCH*": 1.7, "CNH*": 0.062}}]}, "simulated_window_up_to_400_°C": {"rev-vdW-DF2": "none", "r²SCAN+rVV10": "none", "optB88-vdW": "none", "RPBE": "none", "agreement": "No functional has one.", "rev-vdW-DF2, if every adsorbate crowds every other": "none"}}